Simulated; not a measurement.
{"formula": "AgZnF3", "space_group": "R-3c", "property": "lattice thermal conductivity", "of": {"temperature_K": 300}, "method": {"name": "harmonic phonons by finite displacements in r²SCAN", "program": "Our DFT code for the forces and phonopy 4.13 for the interpolation, with our own scripts for the force constants and sums", "known_error": "In our tests of r²SCAN, 11 of 136 crystals with a measured structure had an imaginary mode, and in 7 crystals whose lowest mode was at 20i to 73i cm⁻¹, VASP's lay within 9 cm⁻¹ of it."}, "notes": ["The remaining notes are on the crystal's structure and ground state.", "r²SCAN puts Cu's and Ag's filled d levels too high, so such a compound's gap is typically 1 to 2 eV too narrow, and can close."], "caution": "Some of these results are doubtful; see the notes after them.", "structure": {"cell": {"a": 5.628, "c": 13.583}, "sites": [["Ag", "6a", 0, 0, 0.25], ["Zn", "6b", 0, 0, 0], ["F", "18e", 0.4259, 0, 0.25]], "relaxed_in": "r²SCAN", "starting_structure": "a calculated one from the Alexandria database"}, "values": {"conductivity_W_per_m_K": null}, "ground_state": {"method": "r²SCAN", "program": "our DFT code", "energy_above_hull_meV_per_atom": 0, "magnetic_order": "none"}, "notes_on_the_results": {"notes": ["No conductivity was calculated, since the Boltzmann equation needs every phonon to be real.", "There are imaginary modes at 1 of the 4 wavevectors that were calculated. The lowest calculated mode is 35i cm⁻¹ at Γ. It has 93% of its kinetic energy on F. F moves furthest. So the crystal would distort at 0 K, unless zero-point motion prevents it. Heat can make such a structure stable, which harmonic phonons can't show.", "The remaining notes are on the crystal's structure and ground state.", "Learned potentials relaxed some other structures of this formula and put them higher, and DFT didn't calculate them, so one may still be lower."]}, "run_times": {"this_property": ["Our DFT code, r²SCAN single point, 9 runs (10 atoms, 6×6×6 k-mesh): 10 to 25 s each on 4 vCPUs (AMD EPYC), summing to 3.3 min.", "Our DFT code, r²SCAN single point, 21 runs (20 atoms, 108 k-points): 10 to 17 s each on 16 vCPUs (AMD EPYC), summing to 5.0 min.", "Our DFT code, r²SCAN DFPT permittivity and Born charges with their ground state (10 atoms, 5×5×5 k-mesh, further k-points of its own for the field's response): 20 s on 16 vCPUs (AMD EPYC).", "phonopy, phonon spectrum and thermal properties from given force constants (10 atoms): 2 s on 4 vCPUs (AMD EPYC).", "phonopy, phonon density of states from given force constants (10 atoms): 2 s on 4 vCPUs (AMD EPYC).", "Together these used 99 vCPU-minutes."]}}